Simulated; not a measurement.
{"formula": "Sr2Pd6ZnSi", "space_group": "C2/m", "property": "relaxed structure and formation energy", "method": {"name": "r²SCAN", "program": "dft", "known_error": "On alloys and other crystals with few anions or none in our tests, it missed measured formation enthalpies by 0.05 eV per atom and volumes by 1.5% on average. Its competing phases and elements may have used any of our builds. Put on one zero, their energies agreed within 0.13 meV per atom in nine of ten, but about one magnetic run in fifty ended in another state."}, "notes": ["A learned potential took the relaxation's first steps, and DFT finished it. No distortion of lower symmetry was looked for, except any that an order of spins or orbitals brings, so the crystal may be unstable against one.", "The hull is built from a list of measured and predicted phases of these elements, in the same method. Most of those were relaxed by a learned potential and then loosely by DFT, which in a few left the potential's cell as it was.", "In our tests the cohesive energies of 22 transition metals missed by 0.4 eV per atom on average, and a compound carries its elements' errors in proportion.", "The states at the Fermi level are averaged over about 0.1 eV.", "A label such as Pd1 counts that element's sites, in the structure's order.", "Our list of phases has no other structure of this formula, so none was compared."], "values": {"formation_energy_eV_per_atom": -0.62, "energy_above_hull_meV_per_atom": 95, "cohesive_energy_eV_per_atom": 4.05, "band_gap_eV": 0.0, "states_at_fermi_level_per_eV_per_atom": 0.32, "unenhanced_sommerfeld_coefficient_mJ_per_K2_per_mol_of_atoms": 0.76, "density_g_per_cm3": 7.43, "volume_Å3_per_atom": 20.28, "magnetic_order": "none", "dimensions_of_bonding": 3, "is_polar": false, "nearest_neighbours_Å": {"Pd–Si": 2.35, "Pd–Zn": 2.54, "Sr–Pd": 3.15}, "neighbours": {"Sr": "11 Pd at 3.15 to 3.51 Å and 2 Zn at 3.54 Å", "Pd1": "1 Si at 2.42 Å, 1 Zn at 2.54 Å, 4 Pd (2 at 2.72 and 2 at 2.73 Å) and 3 Sr (2 at 3.15 and 1 at 3.28 Å)", "Pd2": "1 Si at 2.35 Å, 1 Zn at 2.55 Å, 4 Pd at 2.72 to 2.90 Å and 4 Sr at 3.16 to 3.51 Å", "Zn": "6 Pd (2 at 2.54 and 4 at 2.55 Å) and 4 Sr at 3.54 Å", "Si": "6 Pd (4 at 2.35 and 2 at 2.42 Å)"}, "shortest_distances_of_other_pairs_Å": {"Sr–Si": 3.71}, "lowest_mixture_of_other_formulas": [{"formula": "Sr2Pd6Si", "space_group": "R-3m", "share_of_atoms": 0.45, "formation_energy_eV_per_atom": -0.707, "structure_is_by_analogy": true}, {"formula": "SrPd3Zn2", "space_group": "P6/mmm", "share_of_atoms": 0.3, "formation_energy_eV_per_atom": -0.676, "structure_is_from": "Alexandria"}, {"formula": "SrPd3Si", "space_group": "P4mm", "share_of_atoms": 0.25, "formation_energy_eV_per_atom": -0.775, "structure_is_by_analogy": true}], "energy_above_that_mixture_meV_per_atom": 95}, "structure": {"cell": {"a": 11.672, "b": 5.651, "c": 7.993, "beta": 129.72}, "sites": [["Sr", "4i", 0.2632, 0, 0.8036], ["Pd", "4i", 0.2508, 0, 0.382], ["Pd", "8j", 0.013, 0.2437, 0.2809], ["Zn", "2a", 0, 0, 0], ["Si", "2d", 0, 0.5, 0.5]], "relaxed_in": "r²SCAN", "before_relaxation": {"source": "a calculated one from the Alexandria database", "space_group": "C2/m", "cell": {"a": 11.729, "b": 5.721, "c": 8.066, "beta": 129.68}, "sites": [["Sr", "4i", 0.2646, 0, 0.8019], ["Pd", "4i", 0.2514, 0, 0.3848], ["Pd", "8j", 0.0103, 0.2434, 0.2796], ["Zn", "2a", 0, 0, 0], ["Si", "2d", 0, 0.5, 0.5]]}}, "notes_on_the_results": {"notes": ["The formation energy is relative to fcc Sr (ferromagnetic in r²SCAN, unlike the real metal; the moments lower that metal by about 8 meV per Sr atom), fcc Pd (ferromagnetic in r²SCAN, unlike the real metal; the moments lower that metal by about 10 meV per Pd atom), hcp Zn and diamond Si.", "No lower state came from starting with parallel spins."]}, "run_times": {"relaxation_and_ground_state": ["The learned potential PET-MAD, first guess at the structure, which DFT may not use (10 atoms): 16 s on 4 vCPUs (AMD EPYC).", "r²SCAN single point, 2 runs (10 atoms): 15 s (45 k-points, spin-polarised) and 18 s (180 k-points, light settings) on 4 vCPUs (Intel Xeon).", "r²SCAN single point, 3 runs (10 atoms): from 6 s (180 k-points, spin-polarised, light settings) to 9 s (480 k-points) on 16 vCPUs (AMD EPYC), summing to 22 s.", "r²SCAN relaxation (10 atoms, 200 k-points, 5 steps): 27 s on 16 vCPUs (Intel Xeon).", "r²SCAN single point with band energies (10 atoms, 245 k-points, bands at 300 k-points): 16 s on 16 vCPUs (Intel Xeon).", "Together these used 21 vCPU-minutes."]}}